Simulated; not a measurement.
{"formula": "TiHSeBr", "space_group": "R3m", "property": "band gap", "method": {"name": "HSE06, without phonons or spin–orbit coupling, but for the values that name the coupling", "program": "dft", "known_error": "We have no test on such crystals, and in our tests on other compounds of early transition metals HSE06 was usually wider than the measured gap, mostly an edge of absorption, by 0.4 to 1.0 eV."}, "notes": ["HSE06's band edges were sought on its k-mesh, at points where the ground state's bands lie at or near their edges, and where its own levels pointed to a narrower gap. So a place that symmetry doesn't fix is usually taken from those bands, and is only rough.", "Coordinates of k are in the reciprocal axes of the conventional cell."], "values": {"band_gap_eV": 1.79, "gap_type": "indirect", "valence_top_at": "near k = (0.05, 0.03, 1.47)", "conduction_bottom_at": "near k = (0.15, 0.15, 0)", "least_direct_gap_eV": 2.16, "least_direct_gap_at": "near k = (0.05, 0.03, 1.47)", "band_gap_with_spin_orbit_eV": 1.71}, "structure": {"cell": {"a": 3.391, "c": 20.27}, "sites": [["Ti", "3a", 0, 0, 0], ["H", "3a", 0, 0, 0.3343], ["Se", "3a", 0, 0, 0.5843], ["Br", "3a", 0, 0, 0.7569]], "relaxed_in": "r²SCAN+rVV10", "starting_structure": "a calculated one from the Alexandria database"}, "ground_state": {"method": "r²SCAN+rVV10", "program": "dft", "energy_above_hull_meV_per_atom": 26, "band_gap_eV": 1.25, "magnetic_order": "none"}, "notes_on_the_results": {"notes": ["The gap with spin–orbit coupling is HSE06's, less the 0.08 eV that the coupling takes from the gap in r²SCAN on this structure."]}, "run_times": {"this_property": ["HSE06 single point with band energies (4 atoms, 256 k-points, bands at 3 k-points): 12 s on 16 vCPUs (Intel Xeon).", "r²SCAN single point, 2 runs (4 atoms): 3 s (196 k-points) and 9 s (722 k-points) on 4 vCPUs (Intel Xeon).", "r²SCAN single point with band energies, 3 runs (4 atoms, 196 k-points): from 5 s (bands at 19 k-points) to 11 s (bands at 90 k-points) on 4 vCPUs (Intel Xeon), summing to 24 s.", "r²SCAN+SOC single point with band energies (4 atoms, 196 k-points, with a search for the band edges over many further k-points): 25 s on 4 vCPUs (Intel Xeon).", "Together these used 7.3 vCPU-minutes.", "Of these, the runs added for a study of the band edges with spin–orbit coupling (methods run: r²SCAN, r²SCAN+SOC) used 4.1 vCPU-minutes.", "A calculation may also rest on runs that weren't added for it."]}}